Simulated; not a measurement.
{"formula": "C7H11N3O3", "space_group": "P-1", "property": "effective masses", "method": {"name": "r²SCAN+rVV10 without spin–orbit coupling or phonons, as the bare bands' conductivity masses, averaged over each edge's carriers at 300 K", "program": "The DFT code and BoltzTraP2 26.3.1"}, "notes": ["A carrier's mass is the harmonic mean over directions.", "The distance to the next band is the least at one k-point, among the states within 0.1 eV of the edge.", "A density-of-states mass gives the effective density of states at 300 K, and can lie under the conductivity mass where a band isn't parabolic.", "Values are capped at 50 mₑ. A heavier mass is only rough, and the interpolation's noise can make it far too light.", "Coordinates of k are in the reciprocal axes of the conventional cell.", "The remaining notes are on the crystal's structure and ground state.", "In a crystal of molecules, the gap in r²SCAN+rVV10 was typically 35 to 45% narrower than by G₀W₀ in our tests."], "structure": {"cell": {"a": 6.329, "b": 6.484, "c": 11.215, "alpha": 83.12, "beta": 78.59, "gamma": 67.88}, "sites": [["C", "2i", 0.0268, 0.2519, 0.1311], ["C", "2i", 0.1786, 0.0133, 0.6307], ["C", "2i", 0.2288, 0.7109, 0.8199], ["C", "2i", 0.2523, 0.7992, 0.6898], ["C", "2i", 0.2615, 0.9811, 0.5037], ["C", "2i", 0.3223, 0.8278, 0.8966], ["C", "2i", 0.3699, 0.4603, 0.8271], ["H", "2i", 0.0426, 0.3058, 0.0348], ["H", "2i", 0.0855, 0.351, 0.1796], ["H", "2i", 0.137, 0.0771, 0.1396], ["H", "2i", 0.1508, 0.2785, 0.4445], ["H", "2i", 0.2275, 1.0068, 0.8957], ["H", "2i", 0.3099, 0.3662, 0.7758], ["H", "2i", 0.3029, 0.7616, 0.9907], ["H", "2i", 0.3492, 0.3998, 0.9221], ["H", "2i", 0.4479, 0.4952, 0.6046], ["H", "2i", 0.4458, 0.5758, 0.2048], ["H", "2i", 0.5053, 0.7962, 0.8631], ["O", "2i", 0.0178, 0.3855, 0.6039], ["O", "2i", 0.0408, 0.7621, 0.2139], ["O", "2i", 0.2358, 0.1309, 0.4115], ["N", "2i", 0.0452, 0.2198, 0.6777], ["N", "2i", 0.3656, 0.665, 0.5992], ["N", "2i", 0.3746, 0.7675, 0.485]], "relaxed_in": "r²SCAN+rVV10", "starting_structure": "a measured one from the Crystallography Open Database"}, "values": {"electron_mass_mₑ": 4.5, "electron_masses_by_direction_mₑ": {"at 5° from the normal to the ac plane": 2.0, "at 4° from the normal to the ab plane": 11, "at 5° from a": 13}, "electron_density_of_states_mass_mₑ": 5.6, "effective_density_of_conduction_states_at_300_K_per_cm3": 3.4e+20, "conduction_bottom_at": "Γ", "distance_to_the_next_conduction_band_eV": 0.1, "hole_mass_mₑ": 7.1, "hole_masses_by_direction_mₑ": {"at 3° from a": 4.5, "at 5° from the normal to the ac plane": 5.1, "normal to the ab plane": "over 50"}, "hole_density_of_states_mass_mₑ": 6.0, "effective_density_of_valence_states_at_300_K_per_cm3": 3.7e+20, "valence_top_at": "zone-boundary point k = (0, 0, 0.5)", "distance_to_the_next_valence_band_eV": 0.24}, "ground_state": {"method": "r²SCAN+rVV10", "program": "dft", "energy_above_hull_meV_per_atom": 325, "magnetic_order": "none"}, "notes_on_the_results": {"notes": ["The valence band comes within 0.02 eV of its top at Γ too.", "Holes, whose edge lies at the zone-boundary point k = (0, 0, 0.5): 4.50 mₑ at 3° from a, 5.06 at 5° from the normal to the ac plane and 210 normal to the ab plane, with a harmonic mean of 7.07. Their band comes within 0.02 eV of that edge at Γ, where the gap counts as direct. Their density-of-states mass, with all bands and valleys, is 5.99 mₑ. At the edge's own wavevector, the next band lies 0.34 eV lower. Among the states within 0.1 eV of the edge, that vertical distance falls to about 0.24 eV.", "The remaining notes are on the crystal's structure and ground state.", "Its volume ends 5% smaller than in the measured structure from which it began. The calculation leaves out thermal and zero-point expansion."], "on_the_method": {"known_error": "We have no test on crystals of molecules or on bands as narrow as its electrons' and holes', whose masses depend strongly on the functional, and whose real carriers often hop as small polarons."}}, "run_times": {"this_property": ["r²SCAN+rVV10 single point with band energies, 5 runs (48 atoms, 24 k-points): from 22 s (bands at 71 k-points) to 49 s (bands at 320 k-points) on 16 vCPUs (Intel Xeon), summing to 2.9 min.", "BoltzTraP2, band interpolation and Boltzmann transport (48 atoms, 4 bands, 427 irreducible k-points): 5 s on 4 vCPUs (Intel Xeon).", "Together these used 47 vCPU-minutes."]}}